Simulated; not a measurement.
{"formula": "K4AgCl6", "space_group": "P4/mnc", "property": "band gap", "method": {"name": "HSE06, without phonons or spin–orbit coupling", "program": "dft", "known_error": "We have no test on such magnets, and in our tests on 44 magnetic insulators of 3d metals HSE06 missed the measured gap by 0.7 eV on average."}, "notes": ["The remaining notes are on the crystal's structure and ground state.", "r²SCAN+rVV10 can choose the wrong magnetic order, or give one to a crystal that really has none."], "values": {"band_gap_eV": 1.17, "gap_type": "indirect", "valence_top_at": "A", "conduction_bottom_at": "Γ", "least_direct_gap_eV": 1.34, "least_direct_gap_at": "M", "sizes_of_the_largest_moments_within_atomic_spheres_μB": {"Ag": 0.4, "Cl": 0.14}}, "structure": {"cell": {"a": 8.326, "c": 8.408}, "sites": [["K", "8g", 0.1573, 0.6573, 0.25], ["Ag", "2a", 0, 0, 0], ["Cl", "4e", 0, 0, 0.2864], ["Cl", "8h", 0.1168, 0.3137, 0]], "relaxed_in": "r²SCAN+rVV10", "starting_structure": "a calculated one from the Alexandria database"}, "ground_state": {"method": "r²SCAN+rVV10", "program": "dft", "energy_above_hull_meV_per_atom": 22, "band_gap_eV": 0.3, "magnetic_order": "antiferromagnetic"}, "run_times": {"this_property": ["HSE06 single point with band energies (22 atoms, 3×3×3 k-mesh, bands at 6 k-points, spin-polarised): 52 s on 16 vCPUs (Intel Xeon)."]}}